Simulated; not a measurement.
{"formula": "ZrTiSb", "space_group": "P4/nmm", "property": "plasma frequency and Fermi velocity", "method": {"name": "r²SCAN", "program": "The DFT code and BoltzTraP2 26.3.1", "known_error": "In our tests on 28 metals, its plasma frequencies missed the measured ones by 13% in the median and were mostly too high, most of all in the magnets Fe and FeSn, at 1.7 and 2.6 times the measured."}, "notes": ["BoltzTraP2 interpolated the bands from 13912 irreducible k-points. The sums over the Fermi surface are at 300 K, without spin–orbit coupling, averaged over magnetic domains. The plasma frequency is Drude's, unscreened. All electrons are taken to have one mean free path λ, which isn't calculated. Correlations that make electrons heavier are left out.", "These are the figures of the magnetic order that is given, and can change much with that order."], "caution": "The crystal's structure or ground state is in some doubt; see the notes after the results.", "structure": {"origin_choice": 2, "cell": {"a": 3.963, "c": 7.87}, "sites": [["Zr", "2c", 0.25, 0.25, 0.3653], ["Ti", "2a", 0.75, 0.25, 0], ["Sb", "2c", 0.25, 0.25, 0.7431]], "relaxed_in": "r²SCAN", "starting_structure": "a calculated one from the Alexandria database"}, "values": {"plasma_frequency_eV": 2.26, "rms_fermi_velocity_1e5_m_per_s": 2.78, "resistivity_times_mean_free_path_1e-16_ohm_m2": 30.4, "lowest_plasma_frequency_eV": 2.16, "highest_plasma_frequency_eV": 2.3, "resistivity_times_mean_free_path_along_best_axis_1e-16_ohm_m2": 28.7, "resistivity_times_mean_free_path_along_worst_axis_1e-16_ohm_m2": 34.2}, "ground_state": {"method": "r²SCAN", "program": "dft", "energy_above_hull_meV_per_atom": 0, "magnetic_order": "antiferromagnetic"}, "notes_on_the_results": {"notes": ["The plasma frequency is 2.30 eV in the ab plane and 2.16 along c, with a root mean square of 2.26. On their own k-mesh, these sums have 0.52 states per eV and atom at the Fermi level.", "The resistivity times λ is 28.7 × 10⁻¹⁶ Ω m² in the ab plane and 34.2 along c, with a harmonic mean of 30.4.", "The remaining notes are on the crystal's structure and ground state.", "Only some starts reach its moments, and DFT often gives such a metal moments that the real one lacks, so this one's may not be real.", "In its magnetic order, a distortion strains the crystal by up to 0.8% and shifts atoms by up to 0.02 Å, which is averaged out in the structure that is given."]}, "run_times": {"this_property": ["r²SCAN single point with band energies, 36 runs (12 atoms, 400 k-points, spin-polarised): from 61 s (bands at 252 k-points) to 3.2 min (bands at 320 k-points) on 16 vCPUs, summing to 58 min.", "BoltzTraP2, band interpolation and Boltzmann transport, 4 runs (12 atoms): from 5 s (16 bands, 91 irreducible k-points) to 22 s (18 bands, 1,764 irreducible k-points) on 4 vCPUs (AMD EPYC), summing to 42 s.", "BoltzTraP2, band interpolation and Boltzmann transport, 2 runs (12 atoms, 18 bands): 77 s (4,927 irreducible k-points) and 12 min (13,912 irreducible k-points) on 32 vCPUs.", "Together these used 22 vCPU-hours."]}}